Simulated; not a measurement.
{"formula": "BaSr2RuO5", "space_group": "Immm", "property": "phonon spectrum", "method": {"name": "harmonic phonons by finite displacements in r²SCAN", "program": "Our DFT code for the forces and phonopy 4.13 for the interpolation, with our own scripts for the force constants and sums", "known_error": "In our tests of r²SCAN, 11 of 136 crystals with a measured structure had an imaginary mode, and in 7 crystals whose lowest mode was at 20i to 73i cm⁻¹, VASP's lay within 9 cm⁻¹ of it."}, "notes": ["The force constants are from frozen waves at 6 distinct wavevectors, on a superlattice that is at least 7 Å across. The softest waves were calculated again with more k-points.", "Its magnetic state has less symmetry than its space group, as has any distortion that comes with it, which can split modes, and where it makes two kinds of one named point, the softer is listed.", "The electrons are smeared by 0.15 eV, which weakens any anomaly that comes from the Fermi surface.", "The zone's boundary is listed only where a wave doubles the cell.", "The k-points can move a metal's low modes far: in our tests a denser mesh raised one by half in one metal, and made a large imaginary one real in another.", "The spectrum is that of this magnetic state, and weak moments that the real metal lacks could hide an instability.", "The dispersion's lines are in the reciprocal axes of the conventional cell, and run from Γ up to the wave that doubles the primitive cell. A point with * is interpolated, which is least sure for the lowest branches, and can make a real mode imaginary. On a superlattice under 10 Å across, a low mode with * can be off by half or more, as one was in our test of HfVGe. The moments make some equivalent directions unlike. Each line is only one of those, and its indices don't say which.", "A negative frequency is an imaginary one.", "Wavevectors q are in the reciprocal axes of the conventional cell.", "The remaining notes are on the crystal's structure and ground state.", "Without a U, r²SCAN can turn an insulating oxide or halide with moments into a metal.", "r²SCAN can give a metal moments that are too large, or that the real one lacks, and can choose the wrong order."], "caution": "Some of these results are doubtful; see the notes after them.", "values": {"has_imaginary_modes": true, "most_imaginary_frequency_cm-1": -55, "most_imaginary_at": "q = (1/2, 0, 1/2)", "highest_frequency_cm-1": 678, "optical_frequencies_at_gamma_cm-1": [59, 100, 107, 131, 144, 161, 172, 180, 193, 225, 239, 271, 273, 294, 309, 331, 355, 404, 405, 419, 461, 495, 588, 649], "frequencies_at_zone_boundary_cm-1": {"q = (1/2, 0, 1/2)": [-55, 78, 82, 104, 129, 137, 145, 148, 151, 170, 180, 182, 216, 246, 251, 292, 298, 310, 317, 334, 335, 406, 406, 428, 515, 522, 678], "q = (1/2, 1/2, 0)": [43, 79, 82, 96, 118, 123, 150, 153, 159, 180, 188, 206, 207, 247, 259, 296, 314, 320, 331, 361, 367, 372, 442, 442, 474, 499, 676], "q = (0, 1/2, 1/2)": [47, 68, 85, 87, 95, 112, 144, 153, 156, 162, 178, 210, 218, 250, 257, 262, 311, 338, 352, 359, 369, 413, 449, 506, 527, 554, 649], "q = (0, 0, 1)": [47, 66, 87, 91, 92, 95, 118, 140, 163, 175, 185, 185, 203, 230, 257, 274, 305, 314, 356, 359, 394, 424, 438, 450, 547, 582, 649]}, "dispersion_cm-1": {"(ζ, 0, 0)": {"ζ = 0": [0, 0, 0, 59, 100, 107, 131, 144, 161, 172, 180, 193, 225, 239, 271, 273, 294, 309, 331, 355, 404, 405, 419, 461, 495, 588, 649], "ζ = 1/2*": [-52, 78, 83, 104, 136, 140, 144, 148, 150, 166, 180, 180, 209, 252, 253, 291, 301, 308, 317, 330, 337, 405, 406, 428, 513, 524, 678], "ζ = 1": [47, 66, 87, 91, 92, 95, 118, 140, 163, 175, 185, 185, 203, 230, 257, 274, 305, 314, 356, 359, 394, 424, 438, 450, 547, 582, 649]}, "(0, ζ, 0)": {"ζ = 0": [0, 0, 0, 59, 100, 107, 131, 144, 161, 172, 180, 193, 225, 239, 271, 273, 294, 309, 331, 355, 404, 405, 419, 461, 495, 588, 649], "ζ = 1/2*": [45, 69, 75, 95, 99, 111, 134, 152, 160, 162, 185, 204, 220, 250, 259, 260, 311, 340, 351, 359, 371, 408, 448, 512, 531, 546, 649], "ζ = 1": [47, 66, 87, 91, 92, 95, 118, 140, 163, 175, 185, 185, 203, 230, 257, 274, 305, 314, 356, 359, 394, 424, 438, 450, 547, 582, 649]}, "(0, 0, ζ)": {"ζ = 0": [0, 0, 0, 59, 100, 107, 131, 144, 161, 172, 180, 193, 225, 239, 271, 273, 294, 309, 331, 355, 404, 405, 419, 461, 495, 588, 649], "ζ = 1/2*": [39, 40, 62, 78, 96, 114, 120, 132, 162, 172, 177, 191, 228, 231, 264, 273, 300, 312, 346, 356, 389, 425, 427, 457, 513, 591, 649], "ζ = 1": [47, 66, 87, 91, 92, 95, 118, 140, 163, 175, 185, 185, 203, 230, 257, 274, 305, 314, 356, 359, 394, 424, 438, 450, 547, 582, 649]}}, "density_of_states": {"bin_width_cm-1": 40, "percent_of_modes": [1, 7, 12, 12, 12, 8, 6, 8, 10, 5, 6, 4, 4, 3, 1, 0, 4], "percent_imaginary": 0.3}, "mean_frequency_cm-1": null, "zero_point_energy_meV_per_atom": null, "vibrational_entropy_J_per_K_mol_atoms": null, "isochoric_heat_capacity_J_per_K_mol_atoms": null}, "structure": {"cell": {"a": 3.916, "b": 5.961, "c": 11.73}, "sites": [["Ba", "2a", 0, 0, 0], ["Sr", "4j", 0.5, 0, 0.2885], ["Ru", "2c", 0.5, 0.5, 0], ["O", "2d", 0.5, 0, 0.5], ["O", "8l", 0, 0.2353, 0.3739]], "relaxed_in": "r²SCAN", "starting_structure": "a calculated one from the Alexandria database"}, "ground_state": {"method": "r²SCAN", "program": "our DFT code", "energy_above_hull_meV_per_atom": 0, "magnetic_order": "antiferromagnetic"}, "notes_on_the_results": {"notes": ["There are imaginary modes at 1 of the 6 wavevectors that were calculated. The lowest calculated mode is 55i cm⁻¹ at q = (1/2, 0, 1/2). It has 99% of its kinetic energy on O. O moves furthest. So in r²SCAN the crystal would distort at 0 K, but that functional can invent such a mode in a magnetic metal. In our test it gave a stable ferromagnet (hcp Co) a mode of about 250i cm⁻¹ in two codes, where PBEsol has a real one at 266 cm⁻¹.", "The sums over the modes don't count as values, since they need every mode to be real. With every imaginary mode, which is 0.3% of all, taken as a real one of the same size, the sums over the zone give a mean frequency of 267 cm⁻¹, a zero-point energy of 49.6 meV per atom, and at 298 K an entropy of 25.6 and a heat capacity of 21.2 J/(K·mol of atoms). The lowest gap in the spectrum runs from 591 to 649 cm⁻¹.", "It's calculated as a metal, without LO–TO splitting, so if the real crystal has a gap, the top of each band of modes may be too low.", "The forces are those of its calculated antiferromagnetic order at 0 K.", "The remaining notes are on the crystal's structure and ground state.", "The ground state leaves out spin–orbit coupling, which is strong on Ru, and can change or remove the moments, and with them the order and any gap."]}, "run_times": {"this_property": ["Our DFT code, r²SCAN single point, 118 runs (spin-polarised): from 31 s (18 atoms, 240 k-points) to 6.4 min (36 atoms, 256 k-points) on 16 vCPUs, summing to 5.4 h.", "phonopy, phonon spectrum and thermal properties from given force constants (9 atoms): 2 s on 4 vCPUs (AMD EPYC).", "phonopy, phonon density of states from given force constants (9 atoms): 1 s on 4 vCPUs (AMD EPYC).", "phonopy, phonon dispersion from given force constants (9 atoms): 2 s on 4 vCPUs (AMD EPYC).", "Together these used 87 vCPU-hours."]}}